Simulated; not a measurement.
{"property": "segregation of a dopant, solute or vacancy to a planar fault", "host": "Cu", "host_structure": "fcc", "fault": "coherent twin boundary on (1 1 1)", "guest": "Mg on a site of Cu", "series": ["Guests on sites of Cu at the coherent twin boundary on (1 1 1) in fcc Cu"], "definition": "A segregation energy is that of the cell with the guest at a site, less that with it at the reference, 8.3 Å from the fault's middle. A negative one means that the fault binds the guest.", "method": "r²SCAN, with plane waves and PAW, in a fixed periodic cell of 192 sites, in which the faults lie 17 Å apart and the guest 8.8 Å from its images. The learned potential PET-MAD, which knows no charge, relaxed 15 starts, with the guest or its neighbours pushed off each site. r²SCAN relaxed every atom, from each ideal site, keeping each start's symmetry. The plane waves faded out smoothly about a cutoff of 450 eV, with Gaussian smearing of 0.2 eV, and energies are taken to zero width. It was relaxed on 4×4×1 k-points, and its energy is on 7×7×2. The DFT code's search for lower electronic states ran on each final structure, on the coarser mesh, and included magnetic ones. PBEsol and RPBE repeated the main sites as single points on r²SCAN's structures, at 360 and 360 eV. The structures were scaled by 0.997 for PBEsol and 1.027 for RPBE, which brings the pure host to that functional's own volume. There is no spin–orbit coupling, and no vibration or temperature. Neighbours are listed out to 3.08 Å, or to 1.22 times the nearest one's distance if that is more.", "known_errors": "No segregation energy has been checked directly. The changes that they imply in an intrinsic fault's energy missed their check against four measured alloys of Cu and Ag, with 5 to 10% of solute: all fell, as measured, but the median error was 75% (8 mJ/m²), and the three of Cu fell too far. Wider or longer cells, or denser k-meshes, moved the energies of ten substitutional solutes in nonmagnetic elemental metals by 0.005 eV (5%) on average, and at most by 0.02. Larger cells weren't tried in compounds. A search with three times the starts and no symmetry changed one of 13 cases drawn at random, none of them an interstitial, by over 0.01 eV. That was Ni in TiN, by 0.06, which can leave its site in several directions. A metal's expansion is an estimate, corrected by the finer mesh's stress and a guessed stiffness, and can differ by 0.05 Å from its relaxed structure's.", "segregation_energy_on_the_site_nearest_the_fault's_middle_eV": {"r2SCAN": -0.029, "PBEsol": -0.029, "RPBE": -0.025}, "agreement": "The methods agree on the sign. They span 0.004, or 14% of their mean size.", "sites": [{"height_ang": 0.0, "segregation_energy_eV": {"r2SCAN": -0.029, "PBEsol": -0.029, "RPBE": -0.025}, "r2SCAN": {"without_the_guest": {"stacking": "hexagonal", "neighbours_ang": "12 Cu at 2.530", "bader_charge_e": 0.0}, "neighbours_ang": "6 Cu at 2.576, 6 Cu at 2.591", "move_off_the_site_ang": 0.0, "bader_charge_e": 1.59, "segregation_on_the_coarser_mesh_eV": -0.027}}, {"height_ang": -2.07, "segregation_energy_eV": {"r2SCAN": -0.012, "PBEsol": -0.013, "RPBE": -0.01}, "r2SCAN": {"without_the_guest": {"stacking": "cubic", "neighbours_ang": "9 Cu at 2.528, 3 Cu at 2.532", "bader_charge_e": 0.0}, "neighbours_ang": "6 Cu at 2.575, 6 Cu at 2.590", "move_off_the_site_ang": 0.01, "bader_charge_e": 1.59, "segregation_on_the_coarser_mesh_eV": -0.011}}, {"height_ang": -4.13, "segregation_energy_eV": {"r2SCAN": 0.003}, "r2SCAN": {"without_the_guest": {"stacking": "cubic", "neighbours_ang": "12 Cu at 2.528", "bader_charge_e": 0.0}, "neighbours_ang": "6 Cu at 2.574, 6 Cu at 2.588", "move_off_the_site_ang": 0.0, "bader_charge_e": 1.59, "segregation_on_the_coarser_mesh_eV": 0.003}}, {"height_ang": -6.2, "segregation_energy_eV": {"r2SCAN": 0.0}, "r2SCAN": {"without_the_guest": {"stacking": "cubic", "neighbours_ang": "12 Cu at 2.528", "bader_charge_e": 0.0}, "neighbours_ang": "6 Cu at 2.575, 6 Cu at 2.589", "move_off_the_site_ang": 0.0, "bader_charge_e": 1.59, "segregation_on_the_coarser_mesh_eV": 0.001}}, {"height_ang": -8.26, "role": "the reference", "stands_at_eV": 0.0, "r2SCAN": {"without_the_guest": {"stacking": "cubic", "neighbours_ang": "12 Cu at 2.528", "bader_charge_e": 0.0}, "neighbours_ang": "6 Cu at 2.575, 6 Cu at 2.589", "move_off_the_site_ang": 0.0, "bader_charge_e": 1.59}}], "change_in_the_fault's_energy_for_each_percent_of_those_sites_mJ_per_m2": {"about": "It's an estimate for dilute guests spread at random, with no segregation. One part sums the energies on the 5 atomic planes of Cu nearest the fault, and is uncertain by about 0.7, from the reference alone. The other is from the fault's own stress, as each per cent changes the lattice by +0.158%, taken as alike along all axes.", "r2SCAN": -1.1, "its_parts": {"from_the_sites": -1.4, "from_the_lattice": 0.3}}, "relaxation_volume_at_the_reference_from_the_cell's_pressure_r2SCAN_ang3": 5.4, "clean_fault_r2SCAN": {"energy_mJ_per_m2": 24.3, "expansion_along_the_normal_ang": 0.01, "volume_for_each_site_ang3": 11.43}, "perfect_crystal_r2SCAN": {"space_group": "Fm-3m (225)", "unstrained_cell_to_which_the_indices_refer": {"a_ang": 3.576, "b_ang": 3.576, "c_ang": 3.576, "alpha": 90.0, "beta": 90.0, "gamma": 90.0}, "bulk_modulus_at_fixed_shape_and_sites_GPa": 162}, "structures_r2SCAN": {"about": "The atoms are those nearest the guest, in Å from it, with z along the fault's normal.", "cell_ang": [[7.585, -4.379, 0.0], [0.0, 8.759, 0.0], [0.0, 0.0, 33.043]], "at_a_height_of_0.0_ang": ["Mg 0.000 0.000 0.000", "Cu 1.298 2.225 0.000", "Cu 2.576 0.012 0.000", "Cu -1.278 -2.237 0.000", "Cu 1.278 -2.237 0.000", "Cu -2.576 0.012 0.000", "Cu -1.298 2.225 0.000", "Cu -1.290 0.745 -2.120", "Cu -1.290 0.745 2.120", "Cu 0.000 -1.490 -2.120", "Cu 0.000 -1.490 2.120", "Cu 1.290 0.745 -2.120", "Cu 1.290 0.745 2.120", "Cu -2.512 -1.450 -2.068", "Cu -2.512 -1.450 2.068", "Cu 2.512 -1.450 -2.068", "Cu 2.512 -1.450 2.068", "Cu 0.000 2.901 -2.068", "Cu 0.000 2.901 2.068", "Cu -3.785 -2.185 0.000", "Cu 0.000 4.371 0.000", "Cu 3.785 -2.185 0.000", "Cu -2.543 2.924 -2.081", "Cu -2.543 2.924 2.081", "Cu 1.261 -3.665 -2.081", "Cu 1.261 -3.665 2.081", "Cu -1.264 -0.730 -4.158", "Cu -1.264 -0.730 4.158", "Cu 0.000 1.460 -4.158", "Cu 0.000 1.460 4.158"], "at_the_reference": ["Mg 0.000 0.000 0.000", "Cu 1.287 2.230 0.000", "Cu 2.575 0.000 0.000", "Cu -1.287 -2.230 0.000", "Cu 1.287 -2.230 0.000", "Cu -2.575 0.000 0.000", "Cu -1.287 2.230 0.000", "Cu 1.290 0.745 -2.117", "Cu -1.290 -0.745 2.117", "Cu 1.290 -0.745 2.117", "Cu 0.000 -1.490 -2.117", "Cu 0.000 1.490 2.117", "Cu -1.290 0.745 -2.117", "Cu 2.515 1.452 2.066", "Cu -2.515 -1.452 -2.066", "Cu 0.000 -2.904 2.066", "Cu 2.515 -1.452 -2.066", "Cu -2.515 1.452 2.066", "Cu 0.000 2.904 -2.066", "Cu 3.793 2.190 0.000", "Cu 0.000 4.379 0.000", "Cu 3.793 -2.190 0.000", "Cu 2.541 -2.924 2.075", "Cu 1.262 -3.663 -2.075", "Cu -1.262 3.663 2.075", "Cu -2.541 2.924 -2.075", "Cu 1.264 0.730 4.154", "Cu -1.264 -0.730 -4.154", "Cu 0.000 -1.460 4.154", "Cu 1.264 -0.730 -4.154"]}, "run_times": ["r²SCAN relaxation of the perfect crystal, in the DFT code (1 atoms): 12 s on 8 vCPUs (AMD EPYC).", "r²SCAN relaxation of a fault, with single points of it and of the perfect crystal, in the DFT code, in which at least one calculation stopped for want of memory (16 atoms): 551 s on 16 vCPUs (AMD EPYC).", "a search of a guest's sites and forms on the learned potential PET-MAD (192 atoms): 58 s on 16 vCPUs (AMD EPYC).", "r²SCAN runs of the wide cell without a guest, in the DFT code, 2 runs (192 atoms): 61 to 359 s each on 16 vCPUs (AMD EPYC).", "r²SCAN relaxation and single point of a guest at one site, in the DFT code, 5 runs (192 atoms): 1,315 to 2,383 s each on 16 vCPUs (AMD EPYC).", "PBEsol search for the perfect crystal's volume, in the DFT code (1 atoms): 4 s on 8 vCPUs (AMD EPYC).", "PBEsol single points on r²SCAN's structures, in the DFT code, 3 runs (192 atoms): 506 to 671 s each on 16 vCPUs (AMD EPYC).", "RPBE search for the perfect crystal's volume, in the DFT code (1 atoms): 6 s on 8 vCPUs (AMD EPYC).", "RPBE single points on r²SCAN's structures, in the DFT code, 3 runs (192 atoms): 448 to 527 s each on 16 vCPUs (AMD EPYC)."]}